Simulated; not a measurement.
{"series": "Ions by the loss of PH3 from M(CO)2(PH3), in the gas", "what_changes": "the central atom, M", "about": "These values are gathered from the members' own records, and the series may have further members that aren't given here. A pair of members is compared in the methods that have both. The methods disagree on it if two put it in opposite orders, each by more than any stated margin, and it's otherwise too close to tell if one is within that margin. Signs are counted likewise. A percentage is null where the mean size is within the margin. Agreement between methods doesn't show that they're right.", "quantities": [{"quantity": "the threshold at 0 K of dissociative ionisation, in eV", "methods_and_checks": ["A threshold is the least energy that an electron has to bring for the parts at rest, with no barrier or resonance calculated, and a negative one means that the step gives out energy. Single points in PySCF, in a triple-zeta basis with diffuse functions (quadruple zeta for CCSD(T)), on ωB97X-D3(BJ) structures, with a shared spin–orbit shift and, unless the value is vertical, zero-point energy. A member may never have been made. Each ion has the lowest form that any start reached. Other isomers weren't searched for, and may lie lower. The check that follows covers only the members that are marked as within it. On 16 measured thresholds of dissociative ionisation (of halomethanes, three hydrides and three carbonyls), ωB97M-V is off by a mean of 0.25 eV (2.1%), which passes the limit of 3% that was set beforehand, as do its trends."], "members": [{"member": "e⁻ + Mo(CO)2(PH3) → Mo(CO)2⁺ + PH3 + 2 e⁻", "note": "ωB97M-V is 0.41 eV from CCSD(T) for this value, so the main value is unsure. CCSD(T) is unsure, since its triples move it by 1.06 eV for this value.", "ωB97M-V": 8.38, "PBE0-D3(BJ)": 9.03, "r²SCAN-D4": 9.25, "B2GP-PLYP-D3(BJ)": 9.31, "CCSD(T)": 8.79}, {"member": "e⁻ + W(CO)2(PH3) → W(CO)2⁺ + PH3 + 2 e⁻", "note": "ωB97M-V is 0.48 eV from CCSD(T) for this value, so the main value is unsure. CCSD(T) is unsure, since its triples move it by 0.65 eV for this value. Its own record has more doubts.", "ωB97M-V": 8.94, "PBE0-D3(BJ)": 9.45, "r²SCAN-D4": 9.53, "B2GP-PLYP-D3(BJ)": 9.8, "CCSD(T)": 9.42}, {"member": "e⁻ + Ru(CO)2(PH3) → Ru(CO)2⁺ + PH3 + 2 e⁻", "note": "ωB97M-V is 0.51 eV from CCSD(T) for this value, so the main value is unsure.", "ωB97M-V": 8.55, "PBE0-D3(BJ)": 8.9, "r²SCAN-D4": 9.04, "B2GP-PLYP-D3(BJ)": 9.4, "CCSD(T)": 9.06}, {"member": "e⁻ + Ni(CO)2(PH3) → Ni(CO)2⁺ + PH3 + 2 e⁻", "note": "ωB97M-V is 0.78 eV from CCSD(T) for this value, so the main value is unsure. CCSD(T) is unsure, since its triples move it by 1.37 eV for this value. Its own record has more doubts.", "ωB97M-V": 8.3, "PBE0-D3(BJ)": 8.69, "r²SCAN-D4": 9.64, "B2GP-PLYP-D3(BJ)": 10.46, "CCSD(T)": 9.08}, {"member": "e⁻ + Pt(CO)2(PH3) → Pt(CO)2⁺ + PH3 + 2 e⁻", "ωB97M-V": 9.6, "PBE0-D3(BJ)": 10.01, "r²SCAN-D4": 10.34, "B2GP-PLYP-D3(BJ)": 10.16, "CCSD(T)": 9.89}], "agreement": {"margin": 0.05, "all methods": {"on_each_member's_sign": {"agree": 5, "disagree": 0}, "on_each_pair's_order": {"agree": 5, "disagree": 5}}, "PBE0-D3(BJ) against ωB97M-V": {"on_each_member's_sign": {"agree": 5, "disagree": 0}, "on_each_pair's_order": {"agree": 9, "disagree": 1}, "mean_difference": 0.462, "mean_absolute_difference_as_percent_of_the_mean_size": 5.3, "mean_absolute_difference_in_changes_between_members_as_percent_of_their_mean_size": 22.8}, "r²SCAN-D4 against ωB97M-V": {"on_each_member's_sign": {"agree": 5, "disagree": 0}, "on_each_pair's_order": {"agree": 6, "disagree": 4}, "mean_difference": 0.806, "mean_absolute_difference_as_percent_of_the_mean_size": 9.2, "mean_absolute_difference_in_changes_between_members_as_percent_of_their_mean_size": 62.7}, "B2GP-PLYP-D3(BJ) against ωB97M-V": {"on_each_member's_sign": {"agree": 5, "disagree": 0}, "on_each_pair's_order": {"agree": 6, "disagree": 4}, "mean_difference": 1.07, "mean_absolute_difference_as_percent_of_the_mean_size": 12.2, "mean_absolute_difference_in_changes_between_members_as_percent_of_their_mean_size": 103.8}, "CCSD(T) against ωB97M-V": {"on_each_member's_sign": {"agree": 5, "disagree": 0}, "on_each_pair's_order": {"agree": 8, "disagree": 1, "too_close_to_tell": 1}, "mean_difference": 0.494, "mean_absolute_difference_as_percent_of_the_mean_size": 5.6, "mean_absolute_difference_in_changes_between_members_as_percent_of_their_mean_size": 34.2}}}, {"quantity": "the threshold at 0 K of dissociative attachment, with the electron on what remains, in eV", "methods_and_checks": ["A threshold is the least energy that an electron has to bring for the parts at rest, with no barrier or resonance calculated, and a negative one means that the step gives out energy. Single points in PySCF, in a triple-zeta basis with diffuse functions (quadruple zeta for CCSD(T)), on ωB97X-D3(BJ) structures, with a shared spin–orbit shift and, unless the value is vertical, zero-point energy. A member may never have been made. Each ion has the lowest form that any start reached. Other isomers weren't searched for, and may lie lower. Thresholds of attachment aren't checked against measurements."], "members": [{"member": "e⁻ + Mo(CO)2(PH3) → Mo(CO)2⁻ + PH3", "ωB97M-V": 0.67, "PBE0-D3(BJ)": 0.68, "r²SCAN-D4": 0.54, "B2GP-PLYP-D3(BJ)": 0.84, "CCSD(T)": 0.52}, {"member": "e⁻ + W(CO)2(PH3) → W(CO)2⁻ + PH3", "note": "In ωB97M-V, W(CO)2⁻ is a mixture of spins (⟨S²⟩ is 1.28, against 0.75 for a pure doublet), and no energy is corrected for that.", "ωB97M-V": 0.29, "PBE0-D3(BJ)": 0.48, "r²SCAN-D4": 0.38, "B2GP-PLYP-D3(BJ)": 0.68, "CCSD(T)": 0.29}, {"member": "e⁻ + Ru(CO)2(PH3) → Ru(CO)2⁻ + PH3", "ωB97M-V": 0.16, "PBE0-D3(BJ)": 0.09, "r²SCAN-D4": -0.06, "B2GP-PLYP-D3(BJ)": 0.2, "CCSD(T)": 0.1}, {"member": "e⁻ + Ni(CO)2(PH3) → Ni(CO)2⁻ + PH3", "note": "The double hybrid lies 2.15 eV outside the other functionals' range for this value. Either side may be wrong, as where one determinant describes a species badly. In the reference determinant of CCSD(T), Ni(CO)2⁻ is a mixture of spins (⟨S²⟩ is 1.10, against 0.75 for a pure doublet), which makes CCSD(T) and B2GP-PLYP-D3(BJ) less sure.", "ωB97M-V": 0.62, "PBE0-D3(BJ)": 0.51, "r²SCAN-D4": 0.55, "B2GP-PLYP-D3(BJ)": 2.77, "CCSD(T)": 0.83}, {"member": "e⁻ + Pt(CO)2(PH3) → Pt(CO)2⁻ + PH3", "ωB97M-V": 0.07, "PBE0-D3(BJ)": -0.06, "r²SCAN-D4": -0.15, "B2GP-PLYP-D3(BJ)": 0.11, "CCSD(T)": -0.04}], "agreement": {"margin": 0.05, "all methods": {"on_each_member's_sign": {"agree": 3, "disagree": 2}, "on_each_pair's_order": {"agree": 8, "disagree": 1, "too_close_to_tell": 1}}, "PBE0-D3(BJ) against ωB97M-V": {"on_each_member's_sign": {"agree": 4, "disagree": 1}, "on_each_pair's_order": {"agree": 8, "disagree": 0, "too_close_to_tell": 2}, "mean_difference": -0.022, "mean_absolute_difference_as_percent_of_the_mean_size": 28.2, "mean_absolute_difference_in_changes_between_members_as_percent_of_their_mean_size": 45.8}, "r²SCAN-D4 against ωB97M-V": {"on_each_member's_sign": {"agree": 3, "disagree": 2}, "on_each_pair's_order": {"agree": 9, "disagree": 0, "too_close_to_tell": 1}, "mean_difference": -0.11, "mean_absolute_difference_as_percent_of_the_mean_size": 40.3, "mean_absolute_difference_in_changes_between_members_as_percent_of_their_mean_size": 46.4}, "B2GP-PLYP-D3(BJ) against ωB97M-V": {"on_each_member's_sign": {"agree": 5, "disagree": 0}, "on_each_pair's_order": {"agree": 9, "disagree": 0, "too_close_to_tell": 1}, "mean_difference": 0.558, "mean_absolute_difference_as_percent_of_the_mean_size": 154.1, "mean_absolute_difference_in_changes_between_members_as_percent_of_their_mean_size": 275.3}, "CCSD(T) against ωB97M-V": {"on_each_member's_sign": {"agree": 4, "disagree": 0, "too_close_to_tell": 1}, "on_each_pair's_order": {"agree": 9, "disagree": 0, "too_close_to_tell": 1}, "mean_difference": -0.022, "mean_absolute_difference_as_percent_of_the_mean_size": 29.3, "mean_absolute_difference_in_changes_between_members_as_percent_of_their_mean_size": 50.0}}}]}